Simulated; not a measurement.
{"series": "the step the O vacancy + H₂ → 2 H on its cations, at the O vacancy of amorphous Al₂O₃ in a stack of orthorhombic Hf₀.₅Zr₀.₅O₂(100) on amorphous Al₂O₃, by its depth at interface 1, orthorhombic Hf₀.₅Zr₀.₅O₂(100) under amorphous Al₂O₃", "what_changes": "its depth, and with it the local bonds and strain, which differ from site to site", "about": "These values are gathered from the members' own records, and the series may have further members that aren't given here. A pair of members is compared in the methods that have both. The methods disagree on it if two put it in opposite orders, each by more than any stated margin, and it's otherwise too close to tell if one is within that margin. Signs are counted likewise. A percentage is null where the mean size is within the margin. Agreement between methods doesn't show that they're right.", "quantities": [{"quantity": "the barrier from the start, in eV", "methods_and_checks": ["Plane-wave PAW DFT, with waves that fade out about a cutoff of 510 eV and end at 561, the one k-point (¼, ¼, ¼) and 0.01 eV of Gaussian smearing. A learned potential proposed each route, and r²SCAN and HSE06 each relaxed its ends and its elastic band, unless a member's note says otherwise. The other hybrids are single points on HSE06's path, and the other functionals on r²SCAN's. Each member has its own lowest route, so the partner atoms can differ, as well as what the series changes. A route has a start and an end. Each is this route's own local minimum, with the reactants or the products side by side, and their lowest form can lie well under it. A site alone was relaxed once from the clean stack's structure, with no search for lower forms. Against 10 measured activation energies of H₂'s reaction with dangling bonds and of the H's loss, with zero-point terms, HSE06 was 0.35 eV off on average (16% of their size). That missed our marks, but beat predicting no change between like cases. The others' mean misses were: HISS 0.36 eV (17%), r²SCAN 0.39 eV (18%). At the Si and Ge of a channel, its barriers counted from H₂ in the gas were on average 0.33 eV too low (21%), and its energies to free an H atom 0.48 eV too high (18%). Some of the measured barriers count from H₂ dissolved in the oxide, which could move that first error by 0.1 eV (6%) either way. Those are all in Si, SiGe, SiC or SiO₂, and no other material's, passivant's or step's energy was checked."], "members": [{"member": "at a depth of 1.3 Å (O223, which was bonded to three Al)", "note": "In r²SCAN the start's H₂ is stretched, so it is bound to the site and not free. In r²SCAN another route's start, with the reactants placed otherwise, lies 0.26 eV under this one's, so the barrier from there is that much higher.", "HSE06": 0.14, "HISS": 0.14, "r²SCAN": 0.1, "r²SCAN+rVV10": 0.11, "RPBE": 0.2}, {"member": "at a depth of 2.3 Å (O217, which was bonded to three Al)", "HSE06": 0.89, "HISS": 0.96, "r²SCAN": 0.82, "r²SCAN+rVV10": 0.83, "RPBE": 0.85}], "agreement": {"margin": 0.05, "all methods": {"on_each_member's_sign": {"agree": 2, "disagree": 0}, "on_each_pair's_order": {"agree": 1, "disagree": 0}}, "HISS against HSE06": {"on_each_member's_sign": {"agree": 2, "disagree": 0}, "on_each_pair's_order": {"agree": 1, "disagree": 0}, "mean_difference": 0.035, "mean_absolute_difference_as_percent_of_the_mean_size": 6.8, "mean_absolute_difference_in_changes_between_members_as_percent_of_their_mean_size": 9.3}, "r²SCAN against HSE06": {"on_each_member's_sign": {"agree": 2, "disagree": 0}, "on_each_pair's_order": {"agree": 1, "disagree": 0}, "mean_difference": -0.055, "mean_absolute_difference_as_percent_of_the_mean_size": 10.7, "mean_absolute_difference_in_changes_between_members_as_percent_of_their_mean_size": 4.0}, "r²SCAN+rVV10 against HSE06": {"on_each_member's_sign": {"agree": 2, "disagree": 0}, "on_each_pair's_order": {"agree": 1, "disagree": 0}, "mean_difference": -0.045, "mean_absolute_difference_as_percent_of_the_mean_size": 8.7, "mean_absolute_difference_in_changes_between_members_as_percent_of_their_mean_size": 4.0}, "RPBE against HSE06": {"on_each_member's_sign": {"agree": 2, "disagree": 0}, "on_each_pair's_order": {"agree": 1, "disagree": 0}, "mean_difference": 0.01, "mean_absolute_difference_as_percent_of_the_mean_size": 9.7, "mean_absolute_difference_in_changes_between_members_as_percent_of_their_mean_size": 13.3}}}, {"quantity": "the reverse barrier, in eV", "methods_and_checks": ["Plane-wave PAW DFT, with waves that fade out about a cutoff of 510 eV and end at 561, the one k-point (¼, ¼, ¼) and 0.01 eV of Gaussian smearing. A learned potential proposed each route, and r²SCAN and HSE06 each relaxed its ends and its elastic band, unless a member's note says otherwise. The other hybrids are single points on HSE06's path, and the other functionals on r²SCAN's. Each member has its own lowest route, so the partner atoms can differ, as well as what the series changes. A route has a start and an end. Each is this route's own local minimum, with the reactants or the products side by side, and their lowest form can lie well under it. A site alone was relaxed once from the clean stack's structure, with no search for lower forms. Against 10 measured activation energies of H₂'s reaction with dangling bonds and of the H's loss, with zero-point terms, HSE06 was 0.35 eV off on average (16% of their size). That missed our marks, but beat predicting no change between like cases. The others' mean misses were: HISS 0.36 eV (17%), r²SCAN 0.39 eV (18%). At the Si and Ge of a channel, its barriers counted from H₂ in the gas were on average 0.33 eV too low (21%), and its energies to free an H atom 0.48 eV too high (18%). Some of the measured barriers count from H₂ dissolved in the oxide, which could move that first error by 0.1 eV (6%) either way. Those are all in Si, SiGe, SiC or SiO₂, and no other material's, passivant's or step's energy was checked."], "members": [{"member": "at a depth of 1.3 Å (O223, which was bonded to three Al)", "note": "In r²SCAN the start's H₂ is stretched, so it is bound to the site and not free. In r²SCAN another route's start, with the reactants placed otherwise, lies 0.26 eV under this one's, so the barrier from there is that much higher.", "HSE06": 2.17, "HISS": 2.35, "r²SCAN": 2.17, "r²SCAN+rVV10": 2.15, "RPBE": 2.04}, {"member": "at a depth of 2.3 Å (O217, which was bonded to three Al)", "HSE06": 2.05, "HISS": 2.26, "r²SCAN": 2.09, "r²SCAN+rVV10": 2.07, "RPBE": 1.93}], "agreement": {"margin": 0.05, "all methods": {"on_each_member's_sign": {"agree": 2, "disagree": 0}, "on_each_pair's_order": {"agree": 1, "disagree": 0}}, "HISS against HSE06": {"on_each_member's_sign": {"agree": 2, "disagree": 0}, "on_each_pair's_order": {"agree": 1, "disagree": 0}, "mean_difference": 0.195, "mean_absolute_difference_as_percent_of_the_mean_size": 9.2, "mean_absolute_difference_in_changes_between_members_as_percent_of_their_mean_size": 25.0}, "r²SCAN against HSE06": {"on_each_member's_sign": {"agree": 2, "disagree": 0}, "on_each_pair's_order": {"agree": 1, "disagree": 0}, "mean_difference": 0.02, "mean_absolute_difference_as_percent_of_the_mean_size": 0.9, "mean_absolute_difference_in_changes_between_members_as_percent_of_their_mean_size": 33.3}, "r²SCAN+rVV10 against HSE06": {"on_each_member's_sign": {"agree": 2, "disagree": 0}, "on_each_pair's_order": {"agree": 1, "disagree": 0}, "mean_difference": 0.0, "mean_absolute_difference_as_percent_of_the_mean_size": 0.9, "mean_absolute_difference_in_changes_between_members_as_percent_of_their_mean_size": 33.3}, "RPBE against HSE06": {"on_each_member's_sign": {"agree": 2, "disagree": 0}, "on_each_pair's_order": {"agree": 1, "disagree": 0}, "mean_difference": -0.125, "mean_absolute_difference_as_percent_of_the_mean_size": 5.9, "mean_absolute_difference_in_changes_between_members_as_percent_of_their_mean_size": 8.3}}}, {"quantity": "the reaction energy, in eV", "methods_and_checks": ["Plane-wave PAW DFT, with waves that fade out about a cutoff of 510 eV and end at 561, the one k-point (¼, ¼, ¼) and 0.01 eV of Gaussian smearing. A learned potential proposed each route, and r²SCAN and HSE06 each relaxed its ends and its elastic band, unless a member's note says otherwise. The other hybrids are single points on HSE06's path, and the other functionals on r²SCAN's. Each member has its own lowest route, so the partner atoms can differ, as well as what the series changes. A route has a start and an end. Each is this route's own local minimum, with the reactants or the products side by side, and their lowest form can lie well under it. A site alone was relaxed once from the clean stack's structure, with no search for lower forms. Against 10 measured activation energies of H₂'s reaction with dangling bonds and of the H's loss, with zero-point terms, HSE06 was 0.35 eV off on average (16% of their size). That missed our marks, but beat predicting no change between like cases. The others' mean misses were: HISS 0.36 eV (17%), r²SCAN 0.39 eV (18%). At the Si and Ge of a channel, its barriers counted from H₂ in the gas were on average 0.33 eV too low (21%), and its energies to free an H atom 0.48 eV too high (18%). Some of the measured barriers count from H₂ dissolved in the oxide, which could move that first error by 0.1 eV (6%) either way. Those are all in Si, SiGe, SiC or SiO₂, and no other material's, passivant's or step's energy was checked."], "members": [{"member": "at a depth of 1.3 Å (O223, which was bonded to three Al)", "note": "In r²SCAN the start's H₂ is stretched, so it is bound to the site and not free. In r²SCAN another route's start, with the reactants placed otherwise, lies 0.26 eV under this one's, so the barrier from there is that much higher.", "HSE06": -2.03, "HISS": -2.21, "r²SCAN": -2.08, "r²SCAN+rVV10": -2.05, "RPBE": -1.84}, {"member": "at a depth of 2.3 Å (O217, which was bonded to three Al)", "HSE06": -1.16, "HISS": -1.3, "r²SCAN": -1.26, "r²SCAN+rVV10": -1.23, "RPBE": -1.08}], "agreement": {"margin": 0.05, "all methods": {"on_each_member's_sign": {"agree": 2, "disagree": 0}, "on_each_pair's_order": {"agree": 1, "disagree": 0}}, "HISS against HSE06": {"on_each_member's_sign": {"agree": 2, "disagree": 0}, "on_each_pair's_order": {"agree": 1, "disagree": 0}, "mean_difference": -0.16, "mean_absolute_difference_as_percent_of_the_mean_size": 10.0, "mean_absolute_difference_in_changes_between_members_as_percent_of_their_mean_size": 4.6}, "r²SCAN against HSE06": {"on_each_member's_sign": {"agree": 2, "disagree": 0}, "on_each_pair's_order": {"agree": 1, "disagree": 0}, "mean_difference": -0.075, "mean_absolute_difference_as_percent_of_the_mean_size": 4.7, "mean_absolute_difference_in_changes_between_members_as_percent_of_their_mean_size": 5.7}, "r²SCAN+rVV10 against HSE06": {"on_each_member's_sign": {"agree": 2, "disagree": 0}, "on_each_pair's_order": {"agree": 1, "disagree": 0}, "mean_difference": -0.045, "mean_absolute_difference_as_percent_of_the_mean_size": 2.8, "mean_absolute_difference_in_changes_between_members_as_percent_of_their_mean_size": 5.7}, "RPBE against HSE06": {"on_each_member's_sign": {"agree": 2, "disagree": 0}, "on_each_pair's_order": {"agree": 1, "disagree": 0}, "mean_difference": 0.135, "mean_absolute_difference_as_percent_of_the_mean_size": 8.5, "mean_absolute_difference_in_changes_between_members_as_percent_of_their_mean_size": 12.6}}}, {"quantity": "the top's height over the separated reactants, with the site neutral, any molecule in the gas and any carrier at the band edge of orthorhombic Hf₀.₅Zr₀.₅O₂, in eV", "methods_and_checks": ["Plane-wave PAW DFT, with waves that fade out about a cutoff of 510 eV and end at 561, the one k-point (¼, ¼, ¼) and 0.01 eV of Gaussian smearing. A learned potential proposed each route, and r²SCAN and HSE06 each relaxed its ends and its elastic band, unless a member's note says otherwise. The other hybrids are single points on HSE06's path, and the other functionals on r²SCAN's. Each member has its own lowest route, so the partner atoms can differ, as well as what the series changes. A route has a start and an end. Each is this route's own local minimum, with the reactants or the products side by side, and their lowest form can lie well under it. A site alone was relaxed once from the clean stack's structure, with no search for lower forms. Against 10 measured activation energies of H₂'s reaction with dangling bonds and of the H's loss, with zero-point terms, HSE06 was 0.35 eV off on average (16% of their size). That missed our marks, but beat predicting no change between like cases. The others' mean misses were: HISS 0.36 eV (17%), r²SCAN 0.39 eV (18%). At the Si and Ge of a channel, its barriers counted from H₂ in the gas were on average 0.33 eV too low (21%), and its energies to free an H atom 0.48 eV too high (18%). Some of the measured barriers count from H₂ dissolved in the oxide, which could move that first error by 0.1 eV (6%) either way. Those are all in Si, SiGe, SiC or SiO₂, and no other material's, passivant's or step's energy was checked."], "members": [{"member": "at a depth of 1.3 Å (O223, which was bonded to three Al)", "note": "In r²SCAN the start's H₂ is stretched, so it is bound to the site and not free. In r²SCAN another route's start, with the reactants placed otherwise, lies 0.26 eV under this one's, so the barrier from there is that much higher.", "HSE06": 1.66, "HISS": 1.67, "r²SCAN": 1.53, "r²SCAN+rVV10": 1.43, "RPBE": 2.01}, {"member": "at a depth of 2.3 Å (O217, which was bonded to three Al)", "HSE06": 1.52, "HISS": 1.53, "r²SCAN": 1.39, "r²SCAN+rVV10": 1.29, "RPBE": 1.88}], "agreement": {"margin": 0.05, "all methods": {"on_each_member's_sign": {"agree": 2, "disagree": 0}, "on_each_pair's_order": {"agree": 1, "disagree": 0}}, "HISS against HSE06": {"on_each_member's_sign": {"agree": 2, "disagree": 0}, "on_each_pair's_order": {"agree": 1, "disagree": 0}, "mean_difference": 0.01, "mean_absolute_difference_as_percent_of_the_mean_size": 0.6, "mean_absolute_difference_in_changes_between_members_as_percent_of_their_mean_size": 0.0}, "r²SCAN against HSE06": {"on_each_member's_sign": {"agree": 2, "disagree": 0}, "on_each_pair's_order": {"agree": 1, "disagree": 0}, "mean_difference": -0.13, "mean_absolute_difference_as_percent_of_the_mean_size": 8.2, "mean_absolute_difference_in_changes_between_members_as_percent_of_their_mean_size": 0.0}, "r²SCAN+rVV10 against HSE06": {"on_each_member's_sign": {"agree": 2, "disagree": 0}, "on_each_pair's_order": {"agree": 1, "disagree": 0}, "mean_difference": -0.23, "mean_absolute_difference_as_percent_of_the_mean_size": 14.5, "mean_absolute_difference_in_changes_between_members_as_percent_of_their_mean_size": 0.0}, "RPBE against HSE06": {"on_each_member's_sign": {"agree": 2, "disagree": 0}, "on_each_pair's_order": {"agree": 1, "disagree": 0}, "mean_difference": 0.355, "mean_absolute_difference_as_percent_of_the_mean_size": 22.3, "mean_absolute_difference_in_changes_between_members_as_percent_of_their_mean_size": 7.1}}}]}